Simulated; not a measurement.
{"material": "PtSi on 3C-SiC(110)", "family": "contacts to silicon carbide", "design": {"semiconductor": "3C-SiC", "face": "(110)", "contact": "PtSi"}, "name": "PtSi on 3C-SiC(110)", "semiconductor": "3C-SiC", "semiconductor_face": "(110)", "contact": "PtSi", "contact_structure": "MnP type", "contact_space_group": "Pnma", "spin": "none, so any magnetic order is left out", "terminating_element": null, "segregated_element": null, "method": "Periodic cells of alternating semiconductor and contact, each with two interfaces and its own orientation of the contact, which takes the strain. The learned potential PET-MAD chose each cell's endings and arrangement. Our DFT code then relaxed all but the semiconductor's middle in r²SCAN (PAW, 480 eV). A barrier joins r²SCAN's Fermi level to the bulk's HSE06 band edges through the electrostatic potential in that middle, with spin–orbit coupling in the valence edge. It and the interface energy are means of the cell's two interfaces. The interface energy is against the bulk semiconductor and the strained contact, whose strain energy is the learned potential's, at the chemical potentials given, and against the pure element for any added atoms. A relaxation has settled once its forces are under 0.12 eV/Å and the next step promises under 0.03 eV, or once they are under 0.35 eV/Å and two steps have gained under 0.03 eV.", "check_against_measurements": {"summary": "This method failed its comparison with measurements on such contacts. Against 8 published barriers of cleanly laid or reacted contacts on bare 6H-SiC, it was 0.39 eV off (root mean square), and 0.18 eV too high on average. Seven more, on oxygen-covered 3C-SiC, were 0.71 eV too low. Over all 15, the difference between two contacts was 0.51 eV off, which is worse than the 0.41 eV of predicting none, and had the right sign in only 12 of 23 pairs that differ by 0.2 eV or more. Most compounds, and interface energies, are unchecked. The calculated gaps are 0.11 to 0.14 eV under the measured ones in Hara's thesis (Kyoto University). So these values are this method's, and aren't known to be a real contact's.", "properties": {}}, "notes": ["with one cell, the barrier is that of the arrangement found, and another search could give a different one", "every interface is clean and at 0 K; the search lets the outer 3 to 4 Å of each crystal mix, which for a reactive metal can take up most or all of the contact, as that may be only 11 Å thick", "the search is short and can miss the lowest arrangement, and the barriers have no image lowering or band bending", "the k-mesh is shifted to leave out the zone's centre, so states at a band's very edge aren't sampled; a negative barrier means that the Fermi level lies in the band, and its size is rough", "VASP supplied the band edges' small steps from the k-mesh to the true extrema, and the spin–orbit shift"], "electron_barrier_eV": 0.57, "hole_barrier_eV": 1.65, "hse06_band_gap_eV": 2.22, "interface_energy_J_per_m2": 1.72, "values_are": "means over the cells", "cells_without_a_result": 0, "barrier_standard_error_eV": 0.27, "barrier_standard_error_is": "from the 0.27 eV by which such a contact's cells usually scatter", "chemical_potentials_against_the_elements_eV": {"Si": -0.36, "C": -0.36, "Pt": -1.03}, "cells": [{"contact_face": "(001)", "contact_strains_percent": [4.4, -5.0], "area_angstrom2": 40.2, "formula": "C45Pt21Si66", "electron_barrier_eV": 0.57, "hole_barrier_eV": 1.65, "interface_energy_J_per_m2": 1.72, "rough_electron_barriers_at_the_semiconductors_upper_and_lower_faces_from_the_field_in_its_middle_eV": [0.48, 0.66], "k_mesh": [6, 4, 1], "largest_force_eV_per_angstrom": 0.187, "relaxation_settled": true, "thickest_mixed_layer_angstrom": 0.0, "contact_atoms": 41, "contact_atoms_over_3.6_angstrom_from_the_semiconductors": 26, "structure_from_the_learned_potential": {"lattice_angstrom": [[3.079, 4.354, 0.0], [-6.157, 4.354, 0.0], [1.227, -2.676, 39.473]], "species": ["Si", "Si", "Si", "Si", "Pt", "Pt", "Pt", "Pt", "Si", "Si", "Si", "C", "Si", "Si", "C", "C", "Si", "C", "Si", "C", "C", "Si", "Si", "C", "Si", "C", "Si", "C", "C", "C", "Si", "Si", "C", "Si", "Si", "C", "Si", "C", "Si", "C", "Si", "C", "Si", "C", "Si", "C", "Si", "C", "Si", "C", "Si", "C", "Si", "C", "Si", "C", "Si", "C", "Si", "C", "Si", "C", "Si", "C", "Si", "C", "Si", "C", "Si", "C", "Si", "C", "Si", "C", "Si", "C", "Si", "C", "Si", "C", "Si", "C", "Si", "C", "Si", "Si", "C", "C", "Si", "C", "C", "Si", "C", "Si", "C", "C", "Si", "Si", "C", "Si", "Si", "Si", "Si", "Pt", "Pt", "Pt", "Pt", "Pt", "Si", "Si", "Si", "Si", "Pt", "Pt", "Pt", "Pt", "Si", "Si", "Si", "Si", "Pt", "Pt", "Pt", "Pt", "Si", "Si", "Si", "Si", "Pt", "Pt", "Pt", "Pt"], "cartesian_positions_angstrom": [[-0.394, 1.006, -16.107], [-3.611, 3.034, -15.938], [-3.736, 5.867, -14.944], [-0.972, 3.528, -14.904], [1.557, 3.885, -14.686], [-1.439, 5.865, -13.896], [-3.198, 3.833, -13.741], [0.358, 1.554, -13.758], [-2.672, 7.982, -13.27], [0.412, 4.723, -12.816], [1.445, 2.167, -11.582], [-3.075, 3.291, -11.555], [-1.567, 2.204, -11.574], [-1.467, 6.514, -11.514], [-3.088, 7.488, -11.53], [0.004, 3.37, -11.507], [-3.078, 4.366, -10.059], [-4.65, 5.415, -10.053], [3.062, 4.325, -10.039], [-1.528, 5.427, -9.996], [-1.512, 1.107, -9.997], [0.017, 4.382, -9.945], [1.533, 2.16, -8.487], [-3.076, 3.28, -8.49], [-1.534, 6.542, -8.469], [-3.088, 7.607, -8.485], [-1.531, 2.194, -8.465], [0.013, 3.267, -8.444], [-4.619, 5.432, -6.942], [-1.534, 5.446, -6.931], [-3.073, 4.354, -6.939], [-0.006, -0.004, -6.939], [-1.538, 1.096, -6.928], [0.006, 4.358, -6.916], [-1.538, 6.533, -5.389], [-3.075, 3.268, -5.394], [-4.618, 6.525, -5.394], [-3.081, 7.618, -5.394], [-1.536, 2.179, -5.386], [0.003, 3.266, -5.384], [-3.079, 4.354, -3.848], [-1.539, 5.442, -3.848], [-6.157, 4.354, -3.848], [-4.618, 5.442, -3.848], [0.0, 4.354, -3.848], [-1.539, 1.088, -3.848], [-1.539, 6.531, -2.309], [-3.079, 3.265, -2.309], [-4.618, 6.531, -2.309], [-3.079, 7.619, -2.309], [-1.539, 2.177, -2.309], [0.0, 3.265, -2.309], [-3.079, 4.354, -0.77], [-1.539, 5.442, -0.77], [-6.157, 4.354, -0.77], [-4.618, 5.442, -0.77], [0.0, 4.354, -0.77], [-1.539, 1.088, -0.77], [-1.539, 6.531, 0.77], [-3.079, 3.265, 0.77], [-4.618, 6.531, 0.77], [-3.079, 7.619, 0.77], [-1.539, 2.177, 0.77], [0.0, 3.265, 0.77], [-3.079, 4.354, 2.309], [-1.539, 5.442, 2.309], [-6.157, 4.354, 2.309], [-4.618, 5.442, 2.309], [0.0, 4.354, 2.309], [-1.539, 1.088, 2.309], [-1.539, 6.531, 3.848], [-3.079, 3.265, 3.848], [-4.618, 6.531, 3.848], [-3.079, 7.619, 3.848], [-1.539, 2.177, 3.848], [0.0, 3.265, 3.848], [-3.08, 4.352, 5.392], [-1.542, 5.442, 5.39], [-6.155, 4.356, 5.392], [-4.615, 5.444, 5.397], [-0.002, 4.355, 5.375], [-1.54, 1.087, 5.388], [-1.543, 2.178, 6.921], [-0.001, 3.259, 6.902], [-1.546, 6.53, 6.93], [1.547, 2.182, 6.937], [-3.084, 3.259, 6.937], [-3.075, 7.629, 6.946], [-0.006, 4.355, 8.414], [-1.558, 5.421, 8.463], [1.535, 5.429, 8.462], [0.013, 0.022, 8.488], [-4.6, 5.45, 8.495], [-3.092, 4.342, 8.488], [0.012, 3.196, 9.872], [-3.122, 3.222, 9.98], [-1.566, 2.166, 9.995], [-1.574, 6.496, 10.014], [-3.058, 7.676, 10.032], [-4.566, 6.531, 10.054], [0.051, 4.116, 11.41], [-3.016, 8.55, 11.744], [-3.112, 3.691, 11.834], [-1.602, 5.465, 12.16], [-1.656, 1.389, 12.251], [-4.414, 5.762, 12.278], [-0.026, 3.419, 13.595], [-1.84, 7.688, 13.733], [-4.089, 7.084, 14.418], [-1.24, 5.261, 14.563], [-1.372, 1.762, 14.742], [-4.096, 4.894, 15.342], [2.87, 4.358, 16.124], [-0.246, 6.717, 16.118], [0.412, 2.75, 16.319], [-2.134, 4.742, 16.733], [-2.413, 6.992, 17.495], [0.729, 4.878, 17.304], [0.379, 1.193, 18.237], [-2.836, 3.155, 18.426], [-3.52, 5.639, 19.194], [-0.456, 3.524, 19.027], [-1.734, 7.648, 19.796], [1.383, 5.498, 19.644], [1.734, 3.161, 20.388], [-1.205, 5.358, 20.365], [-4.003, 4.835, 21.495], [-0.861, 2.634, 21.376], [2.853, 4.425, 22.126], [-0.125, 6.603, 22.193], [1.078, 2.403, 22.764], [-1.866, 4.566, 22.577]]}, "structure_relaxed_in_r2scan": {"lattice_angstrom": [[3.079, 4.354, 0.0], [-6.157, 4.354, 0.0], [1.227, -2.597, 39.476]], "species": ["Si", "Si", "Si", "Si", "Pt", "Pt", "Pt", "Pt", "Si", "Si", "Si", "C", "Si", "Si", "C", "C", "Si", "C", "Si", "C", "C", "Si", "Si", "C", "Si", "C", "Si", "C", "C", "C", "Si", "Si", "C", "Si", "Si", "C", "Si", "C", "Si", "C", "Si", "C", "Si", "C", "Si", "C", "Si", "C", "Si", "C", "Si", "C", "Si", "C", "Si", "C", "Si", "C", "Si", "C", "Si", "C", "Si", "C", "Si", "C", "Si", "C", "Si", "C", "Si", "C", "Si", "C", "Si", "C", "Si", "C", "Si", "C", "Si", "C", "Si", "C", "Si", "Si", "C", "C", "Si", "C", "C", "Si", "C", "Si", "C", "C", "Si", "Si", "C", "Si", "Si", "Si", "Si", "Pt", "Pt", "Pt", "Pt", "Pt", "Si", "Si", "Si", "Si", "Pt", "Pt", "Pt", "Pt", "Si", "Si", "Si", "Si", "Pt", "Pt", "Pt", "Pt", "Si", "Si", "Si", "Si", "Pt", "Pt", "Pt", "Pt"], "cartesian_positions_angstrom": [[-0.391, 0.93, -16.144], [-3.543, 2.991, -15.93], [-3.765, 5.831, -14.943], [-0.967, 3.522, -14.936], [1.564, 3.865, -14.67], [-1.45, 5.817, -13.916], [-3.243, 3.812, -13.729], [0.308, 1.557, -13.799], [-2.644, 7.984, -13.263], [0.431, 4.747, -12.819], [1.464, 2.183, -11.59], [-3.091, 3.274, -11.528], [-1.568, 2.228, -11.549], [-1.478, 6.501, -11.509], [-3.073, 7.493, -11.531], [0.021, 3.385, -11.514], [-3.085, 4.362, -10.045], [-4.646, 5.427, -10.058], [3.068, 4.331, -10.034], [-1.534, 5.42, -9.992], [-1.508, 1.108, -9.985], [0.015, 4.379, -9.942], [1.532, 2.168, -8.488], [-3.081, 3.273, -8.478], [-1.539, 6.538, -8.469], [-3.086, 7.609, -8.482], [-1.53, 2.192, -8.456], [0.012, 3.271, -8.44], [-4.62, 5.436, -6.943], [-1.539, 5.444, -6.93], [-3.078, 4.353, -6.936], [-0.005, -0.004, -6.936], [-1.537, 1.095, -6.92], [0.005, 4.36, -6.912], [-1.539, 6.532, -5.389], [-3.078, 3.268, -5.39], [-4.619, 6.528, -5.394], [-3.08, 7.618, -5.392], [-1.539, 2.18, -5.384], [0.001, 3.266, -5.382], [-3.079, 4.354, -3.848], [-1.539, 5.442, -3.848], [-6.157, 4.354, -3.848], [-4.618, 5.442, -3.848], [0.0, 4.354, -3.848], [-1.539, 1.088, -3.848], [-1.539, 6.531, -2.309], [-3.079, 3.265, -2.309], [-4.618, 6.531, -2.309], [-3.079, 7.619, -2.309], [-1.539, 2.177, -2.309], [0.0, 3.265, -2.309], [-3.079, 4.354, -0.77], [-1.539, 5.442, -0.77], [-6.157, 4.354, -0.77], [-4.618, 5.442, -0.77], [0.0, 4.354, -0.77], [-1.539, 1.088, -0.77], [-1.539, 6.531, 0.77], [-3.079, 3.265, 0.77], [-4.618, 6.531, 0.77], [-3.079, 7.619, 0.77], [-1.539, 2.177, 0.77], [0.0, 3.265, 0.77], [-3.079, 4.354, 2.309], [-1.539, 5.442, 2.309], [-6.157, 4.354, 2.309], [-4.618, 5.442, 2.309], [0.0, 4.354, 2.309], [-1.539, 1.088, 2.309], [-1.539, 6.531, 3.848], [-3.079, 3.265, 3.848], [-4.618, 6.531, 3.848], [-3.079, 7.619, 3.848], [-1.539, 2.177, 3.848], [0.0, 3.265, 3.848], [-3.079, 4.348, 5.394], [-1.541, 5.439, 5.386], [-6.156, 4.355, 5.392], [-4.614, 5.442, 5.396], [0.0, 4.352, 5.377], [-1.539, 1.086, 5.387], [-1.54, 2.173, 6.927], [0.002, 3.254, 6.901], [-1.545, 6.524, 6.928], [1.549, 2.178, 6.939], [-3.082, 3.252, 6.936], [-3.074, 7.624, 6.939], [-0.002, 4.352, 8.411], [-1.553, 5.416, 8.452], [1.538, 5.429, 8.466], [0.013, 0.016, 8.479], [-4.597, 5.441, 8.493], [-3.085, 4.332, 8.484], [0.008, 3.21, 9.877], [-3.109, 3.207, 10.001], [-1.547, 2.147, 10.022], [-1.565, 6.478, 10.002], [-3.055, 7.647, 10.014], [-4.584, 6.538, 10.033], [0.042, 4.115, 11.43], [-3.007, 8.489, 11.716], [-3.192, 3.866, 11.765], [-1.598, 5.482, 12.168], [-1.578, 1.312, 12.278], [-4.512, 5.801, 12.277], [-0.057, 3.419, 13.62], [-1.842, 7.693, 13.721], [-4.099, 7.108, 14.466], [-1.165, 5.314, 14.555], [-1.374, 1.814, 14.824], [-4.102, 4.874, 15.398], [2.868, 4.42, 16.176], [-0.264, 6.763, 16.135], [0.512, 2.753, 16.378], [-2.107, 4.777, 16.737], [-2.38, 7.045, 17.522], [0.689, 4.919, 17.308], [0.38, 1.194, 18.271], [-2.848, 3.176, 18.428], [-3.512, 5.694, 19.183], [-0.46, 3.578, 19.004], [-1.72, 7.7, 19.85], [1.384, 5.547, 19.665], [1.727, 3.21, 20.38], [-1.229, 5.383, 20.375], [-4.002, 4.933, 21.473], [-0.884, 2.722, 21.364], [2.882, 4.443, 22.118], [-0.104, 6.57, 22.192], [1.056, 2.451, 22.739], [-1.935, 4.604, 22.59]]}}], "run_times": ["structure search with the learned potential PET-MAD (132 atoms): 679 s on 16 vCPUs (AMD EPYC).", "r²SCAN relaxation in our DFT code (132 atoms): 185 s on 16 vCPUs (AMD EPYC).", "r²SCAN single point in our DFT code (132 atoms): 306 s on 16 vCPUs (AMD EPYC)."]}